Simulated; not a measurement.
{"material": "amorphous Al₀.₉Ba₀.₁O₁.₀₅N₀.₂₆ on 4H-SiC", "family": "amorphous insulators on GaN and silicon carbide", "design": {"channel": "4H-SiC", "host": "Al", "guest": "Ba", "share": 0.1, "nitrogen": 0.2}, "what": "one periodic stack of amorphous Al₀.₉Ba₀.₁O₁.₀₅N₀.₂₆ and 4H-SiC(0001), with two interfaces", "formula": "Al45Ba5C120H24N15O62Si120", "method": "Quenched from the melt with the learned potential PET-MAD, and partly relaxed in r²SCAN with the channel's inner planes held. The barriers use this stack's line-up, HSE06 edges for the channel, and dielectric-dependent PBE0 edges for the vibrating glass. The channel is two mirrored halves, whose backs are capped with hydrogen and face each other across a gap.", "check_against_measurements": {"summary": "Barriers for holes were compared with 18 photoemission values from three groups, mostly of simple oxides on GaN. A change of insulator within one group's values was 0.63 eV off, against 1.03 eV for predicting no change, but among the metal oxides alone it was hardly better than predicting no change. Barriers for electrons failed the same check (1.6 eV off, no better than no change), and oxynitrides, the interface's own dipole and the other properties are unchecked.", "properties": {"barrier for holes": {"bar": "missed, with an error in a change of 0.63 eV, where 0.5 was allowed and predicting no change gives 1.03", "least_change_taken_as_resolved": "0.65 eV"}}, "failed": {"barrier for electrons": "an error in a change of 1.63 eV, against a bar of 0.50 and 1.60 for predicting no change"}}, "known_limit": "Against 12 measured cases on GaN and SiC, ten of this method's conduction edges were within about 0.8 eV, as often high as low. MgO's was about 3 eV too low, and that of an oxide of Al and Ti 1.5 eV too high. So a change in the barrier for electrons between insulators was no better than predicting none.", "caveats": ["By our own rule, a cell is partly crystallised if its cations' strongest Bragg peak is over half a perfect crystal's. Glassy ones have 0.15 to 0.4 of it, and some lie between.", "The hybrid's gaps of these glasses can miss those of real films by about 2 eV either way. Silica's is 9.9 eV against a measured 8.9 (Afanas'ev and Stesmans, 2000), and MgO's barriers on GaN are 2.3 eV for holes and 0.1 for electrons, against a measured 1.2 and 2.8 (Supardan and colleagues, 2019)."], "against_photoemission": "This very pair wasn't compared. In the check's Al₂O₃ on 4H-SiC, the insulator's conduction edge over the channel's valence edge is 0.82 eV below one group's measured value, and the barrier for holes is 0.71 eV above one group's measured value. Nitrogen moves the valence edge, and this design may miss by another amount.", "quench_ps": 13.8, "partly_crystallised": false, "strongest_bragg_peak_of_the_cations": 0.219, "barriers_ev": {"electrons": 0.298, "holes": 1.982}, "r2scan_gap_at_one_k_point_ev": 2.52, "largest_force_left_ev_angstrom": 0.049, "structure_from_learned_potential": {"lattice_angstrom": [[9.228, 5.328, 0.0], [-9.228, 5.328, 0.0], [0.0, 0.0, 46.523]], "sites_fractional": [["Si", 0.9993, 0.5013, 0.5896], ["Si", 0.1657, 0.8355, 0.5881], ["Si", 0.0041, 0.0036, 0.5922], ["Si", 0.1654, 0.3345, 0.5908], ["Si", 0.3344, 0.6739, 0.5905], ["Si", 0.3348, 0.1712, 0.5894], ["Si", 0.502, 0.5081, 0.5891], ["Si", 0.6729, 0.837, 0.5909], ["Si", 0.5017, 0.0077, 0.5885], ["Si", 0.6667, 0.3361, 0.588], ["Si", 0.8337, 0.6682, 0.5886], ["Si", 0.834, 0.1695, 0.589], ["C", 0.1665, 0.6677, 0.5759], ["C", 0.3339, 0.0033, 0.5752], ["C", 0.1679, 0.1696, 0.5766], ["C", 0.3319, 0.5043, 0.5771], ["C", 0.5041, 0.8387, 0.5774], ["C", 0.5012, 0.3387, 0.5758], ["C", 0.6688, 0.6715, 0.5752], ["C", 0.8359, 0.0027, 0.5768], ["C", 0.6669, 0.1697, 0.575], ["C", 0.8336, 0.5013, 0.5754], ["C", 0.9999, 0.836, 0.576], ["C", 0.001, 0.3358, 0.5758], ["Si", 0.1665, 0.6662, 0.5351], ["Si", 0.3333, 0.0006, 0.5348], ["Si", 0.1664, 0.1669, 0.5356], ["Si", 0.3325, 0.5006, 0.5356], ["Si", 0.501, 0.8342, 0.5356], ["Si", 0.5002, 0.3343, 0.535], ["Si", 0.6672, 0.6679, 0.5349], ["Si", 0.8339, 0.0001, 0.5357], ["Si", 0.6665, 0.1668, 0.5346], ["Si", 0.8333, 0.5001, 0.5348], ["Si", 0.9998, 0.8343, 0.5353], ["Si", 0.0005, 0.3337, 0.5352], ["C", 0.1667, 0.5, 0.5215], ["C", 0.3333, 0.8333, 0.5215], ["C", 0.1667, 1.0, 0.5215], ["C", 0.3333, 0.3333, 0.5215], ["C", 0.5, 0.6667, 0.5215], ["C", 0.5, 0.1667, 0.5215], ["C", 0.6667, 0.5, 0.5215], ["C", 0.8333, 0.8333, 0.5215], ["C", 0.6667, 1.0, 0.5215], ["C", 0.8333, 0.3333, 0.5215], ["C", 0.0, 0.6667, 0.5215], ["C", 0.0, 0.1667, 0.5215], ["Si", 0.1667, 0.5, 0.4808], ["Si", 0.3333, 0.8333, 0.4808], ["Si", 0.1667, 1.0, 0.4808], ["Si", 0.3333, 0.3333, 0.4808], ["Si", 0.5, 0.6667, 0.4808], ["Si", 0.5, 0.1667, 0.4808], ["Si", 0.6667, 0.5, 0.4808], ["Si", 0.8333, 0.8333, 0.4808], ["Si", 0.6667, 1.0, 0.4808], ["Si", 0.8333, 0.3333, 0.4808], ["Si", 0.0, 0.6667, 0.4808], ["Si", 0.0, 0.1667, 0.4808], ["C", 0.1667, 0.6667, 0.4673], ["C", 0.3333, 0.0, 0.4673], ["C", 0.1667, 0.1667, 0.4673], ["C", 0.3333, 0.5, 0.4673], ["C", 0.5, 0.8333, 0.4673], ["C", 0.5, 0.3333, 0.4673], ["C", 0.6667, 0.6667, 0.4673], ["C", 0.8333, 0.0, 0.4673], ["C", 0.6667, 0.1667, 0.4673], ["C", 0.8333, 0.5, 0.4673], ["C", 0.0, 0.8333, 0.4673], ["C", 0.0, 0.3333, 0.4673], ["Si", 0.1667, 0.6667, 0.4267], ["Si", 0.3333, 0.0, 0.4267], ["Si", 0.1667, 0.1667, 0.4267], ["Si", 0.3333, 0.5, 0.4267], ["Si", 0.5, 0.8333, 0.4267], ["Si", 0.5, 0.3333, 0.4267], ["Si", 0.6667, 0.6667, 0.4267], ["Si", 0.8333, 0.0, 0.4267], ["Si", 0.6667, 0.1667, 0.4267], ["Si", 0.8333, 0.5, 0.4267], ["Si", 0.0, 0.8333, 0.4267], ["Si", 0.0, 0.3333, 0.4267], ["C", 1.0, 0.5, 0.4133], ["C", 0.1667, 0.8333, 0.4133], ["C", 0.0, 0.0, 0.4133], ["C", 0.1667, 0.3333, 0.4133], ["C", 0.3333, 0.6667, 0.4133], ["C", 0.3333, 0.1667, 0.4133], ["C", 0.5, 0.5, 0.4133], ["C", 0.6667, 0.8333, 0.4133], ["C", 0.5, 1.0, 0.4133], ["C", 0.6667, 0.3333, 0.4133], ["C", 0.8333, 0.6667, 0.4133], ["C", 0.8333, 0.1667, 0.4133], ["Si", 1.0, 0.5, 0.3726], ["Si", 0.1667, 0.8333, 0.3726], ["Si", 0.0, 0.0, 0.3726], ["Si", 0.1667, 0.3333, 0.3726], ["Si", 0.3333, 0.6667, 0.3726], ["Si", 0.3333, 0.1667, 0.3726], ["Si", 0.5, 0.5, 0.3726], ["Si", 0.6667, 0.8333, 0.3726], ["Si", 0.5, 1.0, 0.3726], ["Si", 0.6667, 0.3333, 0.3726], ["Si", 0.8333, 0.6667, 0.3726], ["Si", 0.8333, 0.1667, 0.3726], ["C", 0.1667, 0.6667, 0.359], ["C", 0.3333, 0.0, 0.359], ["C", 0.1667, 0.1667, 0.359], ["C", 0.3333, 0.5, 0.359], ["C", 0.5, 0.8333, 0.359], ["C", 0.5, 0.3333, 0.359], ["C", 0.6667, 0.6667, 0.359], ["C", 0.8333, 0.0, 0.359], ["C", 0.6667, 0.1667, 0.359], ["C", 0.8333, 0.5, 0.359], ["C", 0.0, 0.8333, 0.359], ["C", 0.0, 0.3333, 0.359], ["H", 0.1667, 0.6667, 0.336], ["H", 0.3333, 0.0, 0.336], ["H", 0.1667, 0.1667, 0.336], ["H", 0.3333, 0.5, 0.336], ["H", 0.5, 0.8333, 0.336], ["H", 0.5, 0.3333, 0.336], ["H", 0.6667, 0.6667, 0.336], ["H", 0.8333, 0.0, 0.336], ["H", 0.6667, 0.1667, 0.336], ["H", 0.8333, 0.5, 0.336], ["H", 0.0, 0.8333, 0.336], ["H", 0.0, 0.3333, 0.336], ["Si", 0.0046, 0.5082, 0.9999], ["Si", 0.1688, 0.839, 0.0015], ["Si", 0.002, 0.0007, 0.9976], ["Si", 0.161, 0.3349, 0.9987], ["Si", 0.3385, 0.6723, 0.9988], ["Si", 0.334, 0.1685, 0.001], ["Si", 0.501, 0.502, 0.0004], ["Si", 0.6699, 0.8331, 0.0007], ["Si", 0.5028, 0.0049, 0.9993], ["Si", 0.6644, 0.3327, 0.0014], ["Si", 0.831, 0.6669, 0.0], ["Si", 0.8327, 0.17, 0.9997], ["C", 0.1708, 0.671, 0.0137], ["C", 0.3369, 0.0037, 0.014], ["C", 0.1658, 0.168, 0.0124], ["C", 0.3326, 0.5014, 0.0123], ["C", 0.5048, 0.8381, 0.0128], ["C", 0.4988, 0.3348, 0.0143], ["C", 0.6673, 0.6675, 0.0145], ["C", 0.8361, 0.0025, 0.0124], ["C", 0.6669, 0.168, 0.014], ["C", 0.8341, 0.5022, 0.0127], ["C", 0.9982, 0.8337, 0.0132], ["C", 0.9976, 0.3376, 0.0133], ["Si", 0.1676, 0.667, 0.0541], ["Si", 0.3344, 0.0007, 0.0544], ["Si", 0.1662, 0.1667, 0.0535], ["Si", 0.3329, 0.5001, 0.0534], ["Si", 0.5009, 0.8343, 0.0538], ["Si", 0.4993, 0.3334, 0.0545], ["Si", 0.6669, 0.6669, 0.0546], ["Si", 0.8342, 0.0004, 0.0536], ["Si", 0.6666, 0.1665, 0.0543], ["Si", 0.8339, 0.5006, 0.054], ["Si", 0.9991, 0.8334, 0.0539], ["Si", 0.9995, 0.3343, 0.0539], ["C", 0.1667, 0.5, 0.0675], ["C", 0.3333, 0.8333, 0.0675], ["C", 0.1667, 1.0, 0.0675], ["C", 0.3333, 0.3333, 0.0675], ["C", 0.5, 0.6667, 0.0675], ["C", 0.5, 0.1667, 0.0675], ["C", 0.6667, 0.5, 0.0675], ["C", 0.8333, 0.8333, 0.0675], ["C", 0.6667, 1.0, 0.0675], ["C", 0.8333, 0.3333, 0.0675], ["C", 0.0, 0.6667, 0.0675], ["C", 0.0, 0.1667, 0.0675], ["Si", 0.1667, 0.5, 0.1082], ["Si", 0.3333, 0.8333, 0.1082], ["Si", 0.1667, 1.0, 0.1082], ["Si", 0.3333, 0.3333, 0.1082], ["Si", 0.5, 0.6667, 0.1082], ["Si", 0.5, 0.1667, 0.1082], ["Si", 0.6667, 0.5, 0.1082], ["Si", 0.8333, 0.8333, 0.1082], ["Si", 0.6667, 1.0, 0.1082], ["Si", 0.8333, 0.3333, 0.1082], ["Si", 0.0, 0.6667, 0.1082], ["Si", 0.0, 0.1667, 0.1082], ["C", 0.1667, 0.6667, 0.1218], ["C", 0.3333, 0.0, 0.1218], ["C", 0.1667, 0.1667, 0.1218], ["C", 0.3333, 0.5, 0.1218], ["C", 0.5, 0.8333, 0.1218], ["C", 0.5, 0.3333, 0.1218], ["C", 0.6667, 0.6667, 0.1218], ["C", 0.8333, 0.0, 0.1218], ["C", 0.6667, 0.1667, 0.1218], ["C", 0.8333, 0.5, 0.1218], ["C", 0.0, 0.8333, 0.1218], ["C", 0.0, 0.3333, 0.1218], ["Si", 0.1667, 0.6667, 0.1624], ["Si", 0.3333, 0.0, 0.1624], ["Si", 0.1667, 0.1667, 0.1624], ["Si", 0.3333, 0.5, 0.1624], ["Si", 0.5, 0.8333, 0.1624], ["Si", 0.5, 0.3333, 0.1624], ["Si", 0.6667, 0.6667, 0.1624], ["Si", 0.8333, 0.0, 0.1624], ["Si", 0.6667, 0.1667, 0.1624], ["Si", 0.8333, 0.5, 0.1624], ["Si", 0.0, 0.8333, 0.1624], ["Si", 0.0, 0.3333, 0.1624], ["C", 1.0, 0.5, 0.1758], ["C", 0.1667, 0.8333, 0.1758], ["C", 0.0, 0.0, 0.1758], ["C", 0.1667, 0.3333, 0.1758], ["C", 0.3333, 0.6667, 0.1758], ["C", 0.3333, 0.1667, 0.1758], ["C", 0.5, 0.5, 0.1758], ["C", 0.6667, 0.8333, 0.1758], ["C", 0.5, 1.0, 0.1758], ["C", 0.6667, 0.3333, 0.1758], ["C", 0.8333, 0.6667, 0.1758], ["C", 0.8333, 0.1667, 0.1758], ["Si", 1.0, 0.5, 0.2165], ["Si", 0.1667, 0.8333, 0.2165], ["Si", 0.0, 0.0, 0.2165], ["Si", 0.1667, 0.3333, 0.2165], ["Si", 0.3333, 0.6667, 0.2165], ["Si", 0.3333, 0.1667, 0.2165], ["Si", 0.5, 0.5, 0.2165], ["Si", 0.6667, 0.8333, 0.2165], ["Si", 0.5, 1.0, 0.2165], ["Si", 0.6667, 0.3333, 0.2165], ["Si", 0.8333, 0.6667, 0.2165], ["Si", 0.8333, 0.1667, 0.2165], ["C", 0.1667, 0.6667, 0.23], ["C", 0.3333, 0.0, 0.23], ["C", 0.1667, 0.1667, 0.23], ["C", 0.3333, 0.5, 0.23], ["C", 0.5, 0.8333, 0.23], ["C", 0.5, 0.3333, 0.23], ["C", 0.6667, 0.6667, 0.23], ["C", 0.8333, 0.0, 0.23], ["C", 0.6667, 0.1667, 0.23], ["C", 0.8333, 0.5, 0.23], ["C", 0.0, 0.8333, 0.23], ["C", 0.0, 0.3333, 0.23], ["H", 0.1667, 0.6667, 0.253], ["H", 0.3333, 0.0, 0.253], ["H", 0.1667, 0.1667, 0.253], ["H", 0.3333, 0.5, 0.253], ["H", 0.5, 0.8333, 0.253], ["H", 0.5, 0.3333, 0.253], ["H", 0.6667, 0.6667, 0.253], ["H", 0.8333, 0.0, 0.253], ["H", 0.6667, 0.1667, 0.253], ["H", 0.8333, 0.5, 0.253], ["H", 0.0, 0.8333, 0.253], ["H", 0.0, 0.3333, 0.253], ["Al", 0.1989, 0.7122, 0.9508], ["Al", 0.6377, 0.1231, 0.7857], ["O", 0.8523, 0.0954, 0.9168], ["O", 0.3039, 0.881, 0.6743], ["O", 0.8106, 0.8034, 0.9083], ["N", 0.1185, 0.3749, 0.7771], ["O", 0.0797, 0.875, 0.8687], ["O", 0.9588, 0.0645, 0.7716], ["O", 0.6156, 0.1571, 0.9182], ["O", 0.3022, 0.3773, 0.8759], ["Al", 0.4462, 0.1727, 0.8126], ["Al", 0.6462, 0.4736, 0.9464], ["O", 0.6479, 0.0036, 0.8682], ["Al", 0.9681, 0.5087, 0.9276], ["O", 0.1213, 0.5813, 0.8077], ["O", 0.8211, 0.2593, 0.7773], ["Al", 0.2177, 0.8673, 0.8924], ["N", 0.3479, 0.6921, 0.9623], ["O", 0.8252, 0.6593, 0.6237], ["O", 0.8236, 0.168, 0.9645], ["Ba", 0.008, 0.712, 0.6665], ["Al", 0.124, 0.2108, 0.7881], ["N", 0.001, 0.9858, 0.9603], ["N", 0.4807, 0.3332, 0.8339], ["O", 0.8448, 0.5454, 0.7894], ["O", 0.9721, 0.2662, 0.7262], ["O", 0.3365, 0.8486, 0.8693], ["Al", 0.3548, 0.2364, 0.6995], ["O", 0.9581, 0.787, 0.7526], ["O", 0.9273, 0.1162, 0.6702], ["O", 0.0262, 0.5459, 0.964], ["Al", 0.8836, 0.5977, 0.7509], ["O", 0.9804, 0.4908, 0.6249], ["O", 0.4229, 0.3773, 0.7319], ["O", 0.8589, 0.9456, 0.8634], ["O", 0.2676, 0.5266, 0.7221], ["O", 0.1228, 0.693, 0.9148], ["Al", 0.5795, 0.7946, 0.79], ["O", 0.8256, 0.1799, 0.6237], ["N", 0.0082, 0.0091, 0.6288], ["Al", 0.1052, 0.4304, 0.7395], ["Al", 0.6558, 0.4335, 0.8487], ["O", 0.3334, 0.1566, 0.9651], ["O", 0.797, 0.4844, 0.9204], ["O", 0.4947, 0.8023, 0.8226], ["O", 0.5142, 0.5319, 0.6236], ["Al", 0.8849, 0.7937, 0.8736], ["O", 0.2856, 0.2115, 0.7831], ["O", 0.6754, 0.8174, 0.9644], ["Al", 0.3561, 0.3736, 0.9112], ["O", 0.5079, 0.1797, 0.7752], ["O", 0.6494, 0.3321, 0.9666], ["N", 0.1276, 0.1506, 0.8301], ["Al", 0.3342, 0.8566, 0.6392], ["N", 0.5017, 0.2021, 0.6822], ["Ba", 0.5158, 0.6466, 0.8633], ["Al", 0.2569, 0.5336, 0.7968], ["N", 0.5074, 0.3348, 0.9188], ["Al", 0.8441, 0.9451, 0.6505], ["Al", 0.177, 0.0722, 0.9409], ["Al", 0.8438, 0.1281, 0.7525], ["O", 0.3032, 0.4782, 0.8278], ["O", 0.7217, 0.3334, 0.8677], ["Al", 0.3869, 0.218, 0.7534], ["O", 0.7455, 0.0531, 0.7177], ["O", 0.2948, 0.9983, 0.8199], ["O", 0.5214, 0.5127, 0.9656], ["Al", 0.1022, 0.1785, 0.6499], ["Al", 0.4627, 0.1464, 0.9392], ["N", 0.6488, 0.9667, 0.7697], ["Al", 0.5939, 0.8918, 0.7305], ["Al", 0.9081, 0.8808, 0.7762], ["O", 0.4424, 0.9086, 0.724], ["O", 0.7318, 0.7573, 0.793], ["Ba", 0.2474, 0.8576, 0.7638], ["O", 0.7978, 0.7916, 0.6735], ["N", 0.8219, 0.3389, 0.6793], ["Al", 0.4977, 0.187, 0.6427], ["Al", 0.9739, 0.4472, 0.7854], ["O", 0.1308, 0.3269, 0.965], ["O", 0.1765, 0.2172, 0.9217], ["Al", 0.3987, 0.0141, 0.7017], ["Al", 0.499, 0.7098, 0.9407], ["Al", 0.4293, 0.5567, 0.7388], ["O", 0.0136, 0.3858, 0.9149], ["O", 0.1754, 0.8338, 0.623], ["Al", 0.8356, 0.3327, 0.6407], ["O", 0.6657, 0.319, 0.6246], ["N", 0.7742, 0.6298, 0.8503], ["Al", 0.7456, 0.9519, 0.894], ["O", 0.5161, 0.0268, 0.9635], ["N", 0.5839, 0.1142, 0.8241], ["Al", 0.3066, 0.3238, 0.8408], ["O", 0.1758, 0.8455, 0.9667], ["O", 0.0163, 0.5376, 0.7498], ["N", 0.3039, 0.0821, 0.7253], ["O", 0.2815, 0.0117, 0.9186], ["Al", 0.7229, 0.1783, 0.8517], ["O", 0.8107, 0.6599, 0.9634], ["O", 0.7721, 0.5446, 0.7203], ["O", 0.4195, 0.6319, 0.775], ["Al", 0.0188, 0.2407, 0.9342], ["Al", 0.8379, 0.8278, 0.9465], ["Al", 0.6948, 0.6562, 0.7028], ["Al", 0.4821, 0.9331, 0.8441], ["Al", 0.6609, 0.3248, 0.9036], ["O", 0.5945, 0.8773, 0.9195], ["Al", 0.1319, 0.9724, 0.8324], ["O", 0.2346, 0.2521, 0.6769], ["O", 0.9873, 0.8521, 0.8096], ["Ba", 0.342, 0.5268, 0.6667], ["Al", 0.6756, 0.6347, 0.6443], ["Al", 0.8617, 0.2009, 0.6946], ["Ba", 0.1213, 0.5123, 0.8636], ["Al", 0.9655, 0.1156, 0.8478], ["O", 0.6885, 0.8303, 0.627], ["O", 0.4404, 0.5683, 0.916], ["N", 0.5918, 0.716, 0.7246], ["O", 0.908, 0.2387, 0.8475], ["Al", 0.6813, 0.0601, 0.9386], ["O", 0.4882, 0.0185, 0.6254], ["O", 0.1612, 0.3305, 0.6262], ["N", 0.6184, 0.513, 0.6754], ["Al", 0.6785, 0.3872, 0.689], ["O", 0.3516, 0.1786, 0.6243], ["O", 0.3396, 0.7025, 0.626], ["Al", 0.8262, 0.6739, 0.8119]]}, "structure_after_r2scan": {"lattice_angstrom": [[9.228, 5.328, 0.0], [-9.228, 5.328, 0.0], [0.0, 0.0, 46.523]], "sites_fractional": [["Si", 0.9984, 0.4993, 0.5896], ["Si", 0.1657, 0.8338, 0.5878], ["Si", 0.003, 0.0005, 0.5919], ["Si", 0.1645, 0.3317, 0.5906], ["Si", 0.3337, 0.6709, 0.5901], ["Si", 0.3347, 0.1693, 0.5892], ["Si", 0.5018, 0.5062, 0.589], ["Si", 0.6719, 0.8353, 0.5905], ["Si", 0.5009, 0.0051, 0.5882], ["Si", 0.6661, 0.3337, 0.588], ["Si", 0.8329, 0.6658, 0.5882], ["Si", 0.8333, 0.1676, 0.5887], ["C", 0.1658, 0.6657, 0.5758], ["C", 0.3335, 0.0017, 0.575], ["C", 0.1675, 0.1674, 0.5765], ["C", 0.3315, 0.5017, 0.5771], ["C", 0.5032, 0.8366, 0.5771], ["C", 0.5012, 0.3372, 0.5759], ["C", 0.6682, 0.6698, 0.575], ["C", 0.8356, 0.0014, 0.5766], ["C", 0.6663, 0.1677, 0.5749], ["C", 0.8329, 0.4993, 0.5754], ["C", 0.9995, 0.8337, 0.5759], ["C", 0.0009, 0.3343, 0.5758], ["Si", 0.1661, 0.6656, 0.5351], ["Si", 0.3332, 0.0004, 0.5347], ["Si", 0.1663, 0.1664, 0.5356], ["Si", 0.3323, 0.5001, 0.5356], ["Si", 0.501, 0.834, 0.5355], ["Si", 0.5003, 0.3342, 0.5351], ["Si", 0.6671, 0.6676, 0.5349], ["Si", 0.8339, 0.9999, 0.5356], ["Si", 0.6663, 0.1665, 0.5346], ["Si", 0.8331, 0.4996, 0.5348], ["Si", 0.9997, 0.8338, 0.5352], ["Si", 0.0006, 0.3335, 0.5353], ["C", 0.1667, 0.5, 0.5215], ["C", 0.3333, 0.8333, 0.5215], ["C", 0.1667, 1.0, 0.5215], ["C", 0.3333, 0.3333, 0.5215], ["C", 0.5, 0.6667, 0.5215], ["C", 0.5, 0.1667, 0.5215], ["C", 0.6667, 0.5, 0.5215], ["C", 0.8333, 0.8333, 0.5215], ["C", 0.6667, 1.0, 0.5215], ["C", 0.8333, 0.3333, 0.5215], ["C", 0.0, 0.6667, 0.5215], ["C", 0.0, 0.1667, 0.5215], ["Si", 0.1667, 0.5, 0.4808], ["Si", 0.3333, 0.8333, 0.4808], ["Si", 0.1667, 1.0, 0.4808], ["Si", 0.3333, 0.3333, 0.4808], ["Si", 0.5, 0.6667, 0.4808], ["Si", 0.5, 0.1667, 0.4808], ["Si", 0.6667, 0.5, 0.4808], ["Si", 0.8333, 0.8333, 0.4808], ["Si", 0.6667, 1.0, 0.4808], ["Si", 0.8333, 0.3333, 0.4808], ["Si", 0.0, 0.6667, 0.4808], ["Si", 0.0, 0.1667, 0.4808], ["C", 0.1667, 0.6667, 0.4673], ["C", 0.3333, 0.0, 0.4673], ["C", 0.1667, 0.1667, 0.4673], ["C", 0.3333, 0.5, 0.4673], ["C", 0.5, 0.8333, 0.4673], ["C", 0.5, 0.3333, 0.4673], ["C", 0.6667, 0.6667, 0.4673], ["C", 0.8333, 0.0, 0.4673], ["C", 0.6667, 0.1667, 0.4673], ["C", 0.8333, 0.5, 0.4673], ["C", 0.0, 0.8333, 0.4673], ["C", 0.0, 0.3333, 0.4673], ["Si", 0.1667, 0.6667, 0.4267], ["Si", 0.3333, 0.0, 0.4267], ["Si", 0.1667, 0.1667, 0.4267], ["Si", 0.3333, 0.5, 0.4267], ["Si", 0.5, 0.8333, 0.4267], ["Si", 0.5, 0.3333, 0.4267], ["Si", 0.6667, 0.6667, 0.4267], ["Si", 0.8333, 0.0, 0.4267], ["Si", 0.6667, 0.1667, 0.4267], ["Si", 0.8333, 0.5, 0.4267], ["Si", 0.0, 0.8333, 0.4267], ["Si", 0.0, 0.3333, 0.4267], ["C", 1.0, 0.5, 0.4133], ["C", 0.1667, 0.8333, 0.4133], ["C", 0.0, 0.0, 0.4133], ["C", 0.1667, 0.3333, 0.4133], ["C", 0.3333, 0.6667, 0.4133], ["C", 0.3333, 0.1667, 0.4133], ["C", 0.5, 0.5, 0.4133], ["C", 0.6667, 0.8333, 0.4133], ["C", 0.5, 1.0, 0.4133], ["C", 0.6667, 0.3333, 0.4133], ["C", 0.8333, 0.6667, 0.4133], ["C", 0.8333, 0.1667, 0.4133], ["Si", 1.0, 0.5, 0.3726], ["Si", 0.1667, 0.8333, 0.3726], ["Si", 0.0, 0.0, 0.3726], ["Si", 0.1667, 0.3333, 0.3726], ["Si", 0.3333, 0.6667, 0.3726], ["Si", 0.3333, 0.1667, 0.3726], ["Si", 0.5, 0.5, 0.3726], ["Si", 0.6667, 0.8333, 0.3726], ["Si", 0.5, 1.0, 0.3726], ["Si", 0.6667, 0.3333, 0.3726], ["Si", 0.8333, 0.6667, 0.3726], ["Si", 0.8333, 0.1667, 0.3726], ["C", 0.1667, 0.6667, 0.359], ["C", 0.3333, 0.0, 0.359], ["C", 0.1667, 0.1667, 0.359], ["C", 0.3333, 0.5, 0.359], ["C", 0.5, 0.8333, 0.359], ["C", 0.5, 0.3333, 0.359], ["C", 0.6667, 0.6667, 0.359], ["C", 0.8333, 0.0, 0.359], ["C", 0.6667, 0.1667, 0.359], ["C", 0.8333, 0.5, 0.359], ["C", 0.0, 0.8333, 0.359], ["C", 0.0, 0.3333, 0.359], ["H", 0.1667, 0.6667, 0.336], ["H", 0.3333, 0.0, 0.336], ["H", 0.1667, 0.1667, 0.336], ["H", 0.3333, 0.5, 0.336], ["H", 0.5, 0.8333, 0.336], ["H", 0.5, 0.3333, 0.336], ["H", 0.6667, 0.6667, 0.336], ["H", 0.8333, 0.0, 0.336], ["H", 0.6667, 0.1667, 0.336], ["H", 0.8333, 0.5, 0.336], ["H", 0.0, 0.8333, 0.336], ["H", 0.0, 0.3333, 0.336], ["Si", 0.0027, 0.504, 1.0], ["Si", 0.167, 0.835, 0.0013], ["Si", 0.0003, 0.9967, 0.9975], ["Si", 0.1599, 0.331, 0.9984], ["Si", 0.3369, 0.6683, 0.9987], ["Si", 0.3327, 0.165, 0.0007], ["Si", 0.5, 0.4992, 0.0001], ["Si", 0.6682, 0.8299, 0.0008], ["Si", 0.5013, 0.0012, 0.9994], ["Si", 0.6629, 0.3292, 0.0011], ["Si", 0.8294, 0.6629, 1.0], ["Si", 0.8313, 0.1661, 0.9994], ["C", 0.1691, 0.6677, 0.0136], ["C", 0.3351, 0.0003, 0.0138], ["C", 0.1651, 0.1651, 0.0122], ["C", 0.3315, 0.498, 0.0121], ["C", 0.5032, 0.8348, 0.0127], ["C", 0.4977, 0.332, 0.0139], ["C", 0.6661, 0.6646, 0.0144], ["C", 0.8348, 0.9996, 0.0123], ["C", 0.6661, 0.1653, 0.0138], ["C", 0.8326, 0.4986, 0.0126], ["C", 0.9971, 0.8305, 0.0131], ["C", 0.9967, 0.3342, 0.013], ["Si", 0.1673, 0.6665, 0.0541], ["Si", 0.3341, 0.0001, 0.0543], ["Si", 0.166, 0.1661, 0.0534], ["Si", 0.3327, 0.4993, 0.0533], ["Si", 0.5007, 0.8338, 0.0538], ["Si", 0.4989, 0.3329, 0.0543], ["Si", 0.6666, 0.6663, 0.0545], ["Si", 0.8339, 0.9999, 0.0536], ["Si", 0.6665, 0.1661, 0.0542], ["Si", 0.8335, 0.4999, 0.054], ["Si", 0.9989, 0.8327, 0.0539], ["Si", 0.9992, 0.3336, 0.0538], ["C", 0.1667, 0.5, 0.0675], ["C", 0.3333, 0.8333, 0.0675], ["C", 0.1667, 1.0, 0.0675], ["C", 0.3333, 0.3333, 0.0675], ["C", 0.5, 0.6667, 0.0675], ["C", 0.5, 0.1667, 0.0675], ["C", 0.6667, 0.5, 0.0675], ["C", 0.8333, 0.8333, 0.0675], ["C", 0.6667, 1.0, 0.0675], ["C", 0.8333, 0.3333, 0.0675], ["C", 0.0, 0.6667, 0.0675], ["C", 0.0, 0.1667, 0.0675], ["Si", 0.1667, 0.5, 0.1082], ["Si", 0.3333, 0.8333, 0.1082], ["Si", 0.1667, 1.0, 0.1082], ["Si", 0.3333, 0.3333, 0.1082], ["Si", 0.5, 0.6667, 0.1082], ["Si", 0.5, 0.1667, 0.1082], ["Si", 0.6667, 0.5, 0.1082], ["Si", 0.8333, 0.8333, 0.1082], ["Si", 0.6667, 1.0, 0.1082], ["Si", 0.8333, 0.3333, 0.1082], ["Si", 0.0, 0.6667, 0.1082], ["Si", 0.0, 0.1667, 0.1082], ["C", 0.1667, 0.6667, 0.1218], ["C", 0.3333, 0.0, 0.1218], ["C", 0.1667, 0.1667, 0.1218], ["C", 0.3333, 0.5, 0.1218], ["C", 0.5, 0.8333, 0.1218], ["C", 0.5, 0.3333, 0.1218], ["C", 0.6667, 0.6667, 0.1218], ["C", 0.8333, 0.0, 0.1218], ["C", 0.6667, 0.1667, 0.1218], ["C", 0.8333, 0.5, 0.1218], ["C", 0.0, 0.8333, 0.1218], ["C", 0.0, 0.3333, 0.1218], ["Si", 0.1667, 0.6667, 0.1624], ["Si", 0.3333, 0.0, 0.1624], ["Si", 0.1667, 0.1667, 0.1624], ["Si", 0.3333, 0.5, 0.1624], ["Si", 0.5, 0.8333, 0.1624], ["Si", 0.5, 0.3333, 0.1624], ["Si", 0.6667, 0.6667, 0.1624], ["Si", 0.8333, 0.0, 0.1624], ["Si", 0.6667, 0.1667, 0.1624], ["Si", 0.8333, 0.5, 0.1624], ["Si", 0.0, 0.8333, 0.1624], ["Si", 0.0, 0.3333, 0.1624], ["C", 1.0, 0.5, 0.1758], ["C", 0.1667, 0.8333, 0.1758], ["C", 0.0, 0.0, 0.1758], ["C", 0.1667, 0.3333, 0.1758], ["C", 0.3333, 0.6667, 0.1758], ["C", 0.3333, 0.1667, 0.1758], ["C", 0.5, 0.5, 0.1758], ["C", 0.6667, 0.8333, 0.1758], ["C", 0.5, 1.0, 0.1758], ["C", 0.6667, 0.3333, 0.1758], ["C", 0.8333, 0.6667, 0.1758], ["C", 0.8333, 0.1667, 0.1758], ["Si", 1.0, 0.5, 0.2165], ["Si", 0.1667, 0.8333, 0.2165], ["Si", 0.0, 0.0, 0.2165], ["Si", 0.1667, 0.3333, 0.2165], ["Si", 0.3333, 0.6667, 0.2165], ["Si", 0.3333, 0.1667, 0.2165], ["Si", 0.5, 0.5, 0.2165], ["Si", 0.6667, 0.8333, 0.2165], ["Si", 0.5, 1.0, 0.2165], ["Si", 0.6667, 0.3333, 0.2165], ["Si", 0.8333, 0.6667, 0.2165], ["Si", 0.8333, 0.1667, 0.2165], ["C", 0.1667, 0.6667, 0.23], ["C", 0.3333, 0.0, 0.23], ["C", 0.1667, 0.1667, 0.23], ["C", 0.3333, 0.5, 0.23], ["C", 0.5, 0.8333, 0.23], ["C", 0.5, 0.3333, 0.23], ["C", 0.6667, 0.6667, 0.23], ["C", 0.8333, 0.0, 0.23], ["C", 0.6667, 0.1667, 0.23], ["C", 0.8333, 0.5, 0.23], ["C", 0.0, 0.8333, 0.23], ["C", 0.0, 0.3333, 0.23], ["H", 0.1667, 0.6667, 0.253], ["H", 0.3333, 0.0, 0.253], ["H", 0.1667, 0.1667, 0.253], ["H", 0.3333, 0.5, 0.253], ["H", 0.5, 0.8333, 0.253], ["H", 0.5, 0.3333, 0.253], ["H", 0.6667, 0.6667, 0.253], ["H", 0.8333, 0.0, 0.253], ["H", 0.6667, 0.1667, 0.253], ["H", 0.8333, 0.5, 0.253], ["H", 0.0, 0.8333, 0.253], ["H", 0.0, 0.3333, 0.253], ["Al", 0.1951, 0.7044, 0.9509], ["Al", 0.6286, 0.1003, 0.7856], ["O", 0.8474, 0.0801, 0.9165], ["O", 0.3026, 0.8683, 0.674], ["O", 0.8019, 0.7875, 0.9085], ["N", 0.1092, 0.3526, 0.7769], ["O", 0.0716, 0.8564, 0.8686], ["O", 0.9495, 0.0425, 0.771], ["O", 0.6141, 0.1473, 0.9182], ["O", 0.2974, 0.3595, 0.8756], ["Al", 0.4372, 0.1499, 0.8123], ["Al", 0.6437, 0.4668, 0.946], ["O", 0.6412, 0.9839, 0.8679], ["Al", 0.965, 0.4977, 0.9278], ["O", 0.1099, 0.5551, 0.808], ["O", 0.8114, 0.2357, 0.7771], ["Al", 0.2133, 0.8538, 0.8923], ["N", 0.344, 0.6845, 0.9621], ["O", 0.824, 0.656, 0.6233], ["O", 0.8218, 0.1602, 0.964], ["Ba", 0.0081, 0.7124, 0.6649], ["Al", 0.1144, 0.1884, 0.7878], ["N", 0.9975, 0.9798, 0.9601], ["N", 0.4718, 0.3107, 0.8332], ["O", 0.8321, 0.5226, 0.7897], ["O", 0.962, 0.2445, 0.7262], ["O", 0.3295, 0.8318, 0.8691], ["Al", 0.3472, 0.22, 0.6994], ["O", 0.9467, 0.7633, 0.7524], ["O", 0.9226, 0.1045, 0.67], ["O", 0.0233, 0.5388, 0.964], ["Al", 0.8719, 0.5733, 0.7513], ["O", 0.9782, 0.4876, 0.625], ["O", 0.4156, 0.3591, 0.7318], ["O", 0.8509, 0.9256, 0.8633], ["O", 0.2576, 0.5057, 0.7219], ["O", 0.1192, 0.6811, 0.9147], ["Al", 0.5694, 0.7726, 0.7897], ["O", 0.8257, 0.1774, 0.6234], ["N", 0.006, 0.0017, 0.6285], ["Al", 0.0956, 0.4081, 0.7394], ["Al", 0.6467, 0.4126, 0.8478], ["O", 0.3315, 0.15, 0.9647], ["O", 0.7957, 0.4767, 0.9199], ["O", 0.4856, 0.7821, 0.8223], ["O", 0.5138, 0.5301, 0.6236], ["Al", 0.8763, 0.774, 0.874], ["O", 0.2738, 0.1868, 0.7822], ["O", 0.673, 0.8132, 0.9644], ["Al", 0.3498, 0.3594, 0.9112], ["O", 0.498, 0.1561, 0.7748], ["O", 0.6464, 0.326, 0.9662], ["N", 0.1189, 0.1301, 0.8297], ["Al", 0.3343, 0.8504, 0.6388], ["N", 0.4965, 0.1891, 0.6823], ["Ba", 0.5078, 0.6276, 0.8631], ["Al", 0.2471, 0.5113, 0.7968], ["N", 0.5062, 0.3265, 0.9183], ["Al", 0.8406, 0.9352, 0.6499], ["Al", 0.1738, 0.0603, 0.9409], ["Al", 0.8336, 0.1052, 0.7521], ["O", 0.2959, 0.4565, 0.8274], ["O", 0.7142, 0.3154, 0.8673], ["Al", 0.3791, 0.1983, 0.753], ["O", 0.735, 0.0331, 0.7172], ["O", 0.2846, 0.9762, 0.8191], ["O", 0.5205, 0.5099, 0.9649], ["Al", 0.0979, 0.17, 0.6495], ["Al", 0.4633, 0.1399, 0.9396], ["N", 0.6405, 0.9448, 0.7694], ["Al", 0.5839, 0.8715, 0.7303], ["Al", 0.8977, 0.8588, 0.7758], ["O", 0.434, 0.8916, 0.7242], ["O", 0.7218, 0.7355, 0.7925], ["Ba", 0.2377, 0.8423, 0.7634], ["O", 0.7882, 0.779, 0.6729], ["N", 0.8161, 0.3239, 0.6793], ["Al", 0.4961, 0.1815, 0.6426], ["Al", 0.965, 0.4215, 0.7855], ["O", 0.1287, 0.319, 0.9646], ["O", 0.171, 0.2042, 0.9216], ["Al", 0.3943, 0.9997, 0.7015], ["Al", 0.4922, 0.6961, 0.9407], ["Al", 0.4198, 0.5364, 0.7385], ["O", 0.0058, 0.371, 0.9151], ["O", 0.1772, 0.8319, 0.6227], ["Al", 0.8341, 0.3275, 0.6407], ["O", 0.6647, 0.3149, 0.6246], ["N", 0.7639, 0.6099, 0.8503], ["Al", 0.7389, 0.9351, 0.8942], ["O", 0.5139, 0.0204, 0.9634], ["N", 0.5764, 0.0939, 0.824], ["Al", 0.299, 0.3028, 0.8406], ["O", 0.1725, 0.8389, 0.9663], ["O", 0.0046, 0.5134, 0.7501], ["N", 0.2963, 0.0646, 0.7246], ["O", 0.2775, 0.0005, 0.918], ["Al", 0.7153, 0.159, 0.8518], ["O", 0.8084, 0.6538, 0.9633], ["O", 0.7585, 0.5204, 0.721], ["O", 0.4096, 0.6102, 0.7747], ["Al", 0.0119, 0.2262, 0.9348], ["Al", 0.8335, 0.8207, 0.9467], ["Al", 0.6871, 0.6381, 0.7026], ["Al", 0.4751, 0.9135, 0.844], ["Al", 0.6598, 0.3145, 0.9035], ["O", 0.5882, 0.8636, 0.9194], ["Al", 0.1229, 0.9513, 0.8321], ["O", 0.2301, 0.2399, 0.6766], ["O", 0.978, 0.8317, 0.8092], ["Ba", 0.3383, 0.5166, 0.6658], ["Al", 0.6747, 0.6257, 0.6444], ["Al", 0.8529, 0.1837, 0.6945], ["Ba", 0.1201, 0.4917, 0.8644], ["Al", 0.9578, 0.0959, 0.8479], ["O", 0.6869, 0.8292, 0.6264], ["O", 0.4294, 0.5548, 0.9154], ["N", 0.58, 0.6956, 0.7235], ["O", 0.9001, 0.2184, 0.847], ["Al", 0.6769, 0.0472, 0.9386], ["O", 0.4869, 0.0137, 0.6251], ["O", 0.1592, 0.3239, 0.6261], ["N", 0.6196, 0.4995, 0.6745], ["Al", 0.6746, 0.3734, 0.6896], ["O", 0.3519, 0.1756, 0.6241], ["O", 0.3381, 0.6965, 0.6256], ["Al", 0.8166, 0.6536, 0.8119]]}, "definitions": "The barrier for holes is the channel's valence edge less the insulator's, and that for electrons is the insulator's conduction edge less the channel's. By our own rule, the glass's valence edge passes over one filled level for every 20 anions, which in oxides usually puts it 0.2 to 0.7 eV under the highest, and with nitrogen can put it further. Its conduction edge passes over up to as many empty levels that are spread over fewer than ten atoms.", "run_times": ["r²SCAN and HSE06 on the channel's crystal (8 atoms): 8 s on 16 vCPUs (Intel Xeon).", "melt, quench and vibrations of the glass with PET-MAD, 6 runs (123 atoms): 1,304 to 2,643 s each on 4 vCPUs (AMD EPYC, Intel Xeon).", "r²SCAN relaxation of the glass in the DFT code, 6 runs (123 atoms): 203 to 426 s each on 16 vCPUs (AMD EPYC, Intel Xeon).", "levels of the glass in the DFT code, once with HSE06 and twice with dielectric-dependent PBE0, 6 runs (123 atoms): 145 to 244 s each on 16 vCPUs (AMD EPYC).", "melt and quench of the insulator on the channel with PET-MAD, 10 runs (295 atoms): 1,036 to 1,974 s each on 16 vCPUs (AMD EPYC, Intel Xeon).", "r²SCAN relaxation of the stack in the DFT code, 10 runs (391 atoms): 202 to 353 s each on 16 vCPUs (AMD EPYC, Intel Xeon)."]}